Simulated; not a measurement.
{"material": "amorphous SiO₂/largely crystalline HfO₂ with an oxide layer of 75% Lu and 25% Ba", "family": "dipole layers between amorphous silica and largely crystalline hafnia", "design": {"dopant": "Lu", "codopant": "Ba", "share": 25}, "added_cations_1e14_per_cm2": {"Ba": 1.81, "Lu": 5.44}, "method": "Learned potentials made this structure. NEP89 quenched the two films, and PET-MAD relaxed them, and then, with every mass set to 25 u, melted the middle of the stack at 5000 K, held it at 3200 K for 4.5 ps, cooled it to 1400 K in 9 ps and then to 100 K, and relaxed it. r²SCAN at 500 eV (PAW, Γ point, dipole correction) then relaxed it for up to 12 steps, towards 0.12 eV/Å. Atoms tagged 0 stayed where the potentials put them, and those tagged 2 moved as one body. The undoped stacks' and crystalline oxides' values were calculated beforehand in the DFT code, with the same PAW files. A threshold shift is the vacuum step of a blank, which is the same stack with a layer of HfO₂, less this stack's.", "check_against_measurements": "This method missed its check: for six elements, differences between mean shifts were 0.32 V off, where 0.25 was allowed and predicting no change gives 0.44. That supports a large change's direction, and not its size. The other quantities are unchecked. No measured shift was compared for Ba. No measured shift was compared for Lu.", "limits": "There is no silicon channel, gate metal or fixed charge, and the layer was put at the interface by hand. The potentials have no explicit long-range electrostatics. PET-MAD's energies favour large dipoles more than r²SCAN's do, so it probably exaggerates differences between layers. The slab's free faces can set its gap. The melt's height is fixed by an assumed volume for each oxide, which the added thickness mostly repeats.", "note": "This is one small glass. Its step scatters from glass to glass by 0.6 to 1.2 V, depending on the layer, so only the mean of many is a prediction. A state's shares are as the DFT code divides it among the atoms, and another division would give other shares.", "zero_of_the_shifts": "The blank only adds HfO₂ to HfO₂, which should shift nothing, yet its vacuum step lies 0.26 ± 0.05 V from that of the stack with no layer, for an unknown cause. So the zero of these shifts is unsure by about that much, and those from the blank were mostly more negative than the measured ones.", "threshold_shift_of_all_cells_V": {"mean": -0.548, "standard_error": 0.073, "cells": 128, "mean_from_the_stack_with_no_layer": -0.284}, "r2SCAN": {"vacuum_step_hafnia_less_silica_eV": -1.986, "slab_gap_eV": 3.57, "highest_filled_state_shares": {"O": 0.94, "Si": 0.04, "Hf": 0.0, "Lu": 0.0, "Ba": 0.02}, "lowest_empty_state_shares": {"O": 0.41, "Si": 0.0, "Hf": 0.59, "Lu": 0.0, "Ba": 0.0}, "threshold_shift_V": 0.341, "largest_force_left_eV_per_angstrom": 0.1, "dopants": {"Ba": {"effective_coordination_number": 5.43, "oxygen_bond_angstrom": 2.627, "share_of_its_oxygens_on_Si": 0.08, "share_of_its_oxygens_on_Hf": 0.92}, "Lu": {"effective_coordination_number": 5.12, "oxygen_bond_angstrom": 2.23, "share_of_its_oxygens_on_Si": 0.46, "share_of_its_oxygens_on_Hf": 0.62}}, "Si_O_Si_bridges": 40, "oxygens_on_one_Si": 16, "O_O_bonds": 0}, "structure_from_the_learned_potentials": {"cell_angstrom": [10.5, 10.5, 29.0], "elements": "O O O O O O Si Si Si O O O Si O Si Si Si Si O O O O O Si O O O Si O O Si O O O Si O O O Si O O Si O O O O O Si Si O Si O O O O O Si O O Si O Si O Si Si Si O O Si O O O O Hf Hf O Hf Hf O O Hf O O O Hf O O O O O O O Hf O Hf O O O O O Hf Hf O O O Hf Hf Hf O Hf O Hf O O O Hf O Hf O O O O O Hf O O O O O Hf O O Hf O Hf O O O Hf O O Hf Hf O Lu O O O Lu O O O Ba O Lu O Lu O O Lu O Ba Lu", "tags": "1100110000001101000110000111010110110110110000010000101110000101010101111222211212222121212221212122212221121111211212122121111222121111111122121111111111111111111", "positions_angstrom": [[1.958, 3.753, 14.92], [3.388, 6.1, 14.177], [2.245, 6.961, 5.871], [9.739, 0.756, 5.085], [5.488, 9.05, 12.689], [6.562, 9.82, 10.354], [4.377, 3.445, 6.653], [8.325, 4.834, 6.433], [2.793, 5.748, 6.8], [3.972, 4.904, 6.02], [1.731, 2.239, 8.723], [9.006, 8.667, 5.412], [1.368, 7.793, 11.043], [1.739, 8.584, 12.404], [6.05, 4.673, 8.661], [4.973, 10.376, 13.605], [5.438, 9.182, 6.489], [8.047, 7.608, 6.21], [8.058, 1.578, 6.856], [6.172, 3.254, 15.096], [0.818, 8.948, 9.929], [2.16, 9.079, 7.622], [0.265, 2.458, 6.661], [9.608, 6.411, 8.444], [4.755, 3.789, 8.213], [7.097, 4.093, 9.695], [0.528, 4.055, 10.63], [5.978, 8.518, 11.185], [3.973, 8.956, 5.814], [8.82, 4.998, 12.192], [6.451, 1.424, 6.733], [1.922, 8.386, 15.98], [2.652, 2.477, 11.135], [10.213, 9.863, 7.292], [10.046, 5.26, 11.131], [0.183, 1.468, 10.836], [1.187, 9.284, 5.214], [5.208, 5.736, 9.712], [6.705, 1.723, 15.349], [9.506, 5.06, 7.546], [9.256, 5.978, 9.908], [2.181, 5.372, 14.912], [5.422, 9.258, 8.132], [1.712, 4.614, 7.271], [3.032, 2.526, 6.539], [6.487, 8.022, 6.083], [5.645, 2.652, 6.021], [3.93, 6.811, 9.599], [9.346, 2.083, 5.995], [3.34, 6.514, 8.112], [2.411, 8.58, 6.086], [6.914, 4.845, 7.28], [4.072, 0.858, 12.712], [8.411, 7.38, 7.818], [4.387, 0.703, 10.142], [6.906, 7.262, 11.588], [1.23, 2.53, 10.32], [0.404, 7.352, 8.215], [8.251, 6.157, 5.496], [1.647, 2.975, 7.294], [6.047, 0.08, 5.93], [4.118, 1.816, 11.357], [5.942, 1.275, 8.266], [6.462, 4.852, 15.081], [10.173, 9.781, 5.671], [5.541, 0.019, 9.225], [8.738, 3.546, 5.512], [5.224, 2.965, 11.576], [0.667, 8.96, 8.236], [8.333, 1.798, 15.571], [4.686, 8.083, 10.291], [2.57, 6.841, 10.465], [0.805, 6.271, 14.676], [2.037, 4.462, 22.383], [9.034, 4.456, 22.389], [0.285, 0.321, 22.091], [0.29, 7.046, 23.484], [7.55, 8.325, 19.678], [9.774, 8.0, 15.925], [7.288, 5.571, 22.104], [3.812, 8.528, 19.651], [7.288, 0.322, 22.098], [5.539, 5.902, 23.915], [0.269, 3.042, 21.9], [3.786, 1.793, 23.484], [8.927, 4.132, 20.249], [2.035, 0.653, 23.901], [9.456, 8.549, 13.225], [5.534, 3.09, 23.869], [8.529, 1.927, 18.471], [2.045, 8.346, 23.847], [3.804, 8.295, 21.896], [0.281, 1.794, 23.483], [2.026, 4.326, 20.278], [3.795, 7.048, 23.484], [9.034, 9.762, 20.249], [9.041, 8.343, 23.861], [0.717, 10.302, 14.734], [2.041, 5.906, 23.907], [2.028, 3.092, 23.85], [5.54, 9.707, 22.38], [0.221, 8.662, 19.71], [9.037, 0.648, 23.909], [3.789, 0.322, 22.089], [5.545, 8.344, 23.859], [3.719, 3.312, 19.817], [2.069, 3.194, 16.865], [5.54, 4.457, 22.392], [0.469, 3.828, 17.977], [8.083, 7.248, 16.668], [9.578, 5.892, 17.461], [0.701, 8.374, 14.102], [5.531, 0.647, 23.907], [6.88, 6.86, 18.404], [3.68, 9.722, 18.019], [7.284, 1.794, 23.491], [2.031, 9.434, 20.297], [9.036, 9.707, 22.382], [1.214, 7.137, 18.825], [9.043, 5.9, 23.913], [3.794, 3.043, 21.903], [5.534, 4.423, 20.144], [3.792, 5.57, 22.099], [1.761, 10.408, 16.426], [3.948, 3.906, 17.87], [7.076, 4.116, 17.994], [5.444, 1.905, 19.45], [9.027, 3.091, 23.867], [7.282, 3.04, 21.906], [2.038, 9.711, 22.376], [2.785, 1.835, 18.902], [0.286, 5.568, 22.098], [5.393, 5.431, 18.171], [6.106, 1.075, 16.699], [4.487, 1.007, 17.862], [4.148, 6.774, 18.934], [4.286, 9.54, 14.793], [0.58, 1.582, 16.8], [0.823, 6.936, 16.835], [5.634, 9.208, 20.144], [0.284, 8.293, 21.898], [7.292, 7.047, 23.491], [7.23, 3.022, 19.65], [7.294, 8.292, 21.901], [8.195, 6.878, 13.27], [8.016, 5.179, 15.509], [0.384, 9.794, 17.976], [0.374, 6.597, 11.638], [4.932, 7.482, 14.539], [6.315, 0.747, 14.087], [3.173, 1.436, 16.367], [6.239, 5.524, 13.616], [9.491, 0.655, 12.686], [7.062, 7.718, 15.021], [0.053, 5.356, 19.527], [5.51, 5.715, 16.123], [8.974, 3.756, 16.97], [9.252, 7.206, 19.883], [8.007, 9.056, 17.795], [6.417, 4.675, 11.52], [2.229, 5.486, 16.592], [0.348, 1.733, 19.719], [9.059, 0.345, 17.118]]}, "structure_after_r2SCAN": {"cell_angstrom": [10.5, 10.5, 29.0], "elements": "O O O O O O Si Si Si O O O Si O Si Si Si Si O O O O O Si O O O Si O O Si O O O Si O O O Si O O Si O O O O O Si Si O Si O O O O O Si O O Si O Si O Si Si Si O O Si O O O O Hf Hf O Hf Hf O O Hf O O O Hf O O O O O O O Hf O Hf O O O O O Hf Hf O O O Hf Hf Hf O Hf O Hf O O O Hf O Hf O O O O O Hf O O O O O Hf O O Hf O Hf O O O Hf O O Hf Hf O Lu O O O Lu O O O Ba O Lu O Lu O O Lu O Ba Lu", "tags": "1100110000001101000110000111010110110110110000010000101110000101010101111222211212222121212221212122212221121111211212122121111222121111111122121111111111111111111", "positions_angstrom": [[1.905, 3.886, 14.666], [3.424, 6.182, 13.92], [2.245, 6.961, 5.871], [9.739, 0.756, 5.085], [5.517, 9.096, 12.604], [6.585, 9.873, 10.31], [4.377, 3.445, 6.653], [8.325, 4.834, 6.433], [2.793, 5.748, 6.8], [3.972, 4.904, 6.02], [1.731, 2.239, 8.723], [9.006, 8.667, 5.412], [1.39, 7.828, 11.001], [1.818, 8.643, 12.323], [6.05, 4.673, 8.661], [5.027, 10.428, 13.516], [5.438, 9.182, 6.489], [8.047, 7.608, 6.21], [8.058, 1.578, 6.856], [6.216, 3.366, 14.831], [0.82, 8.977, 9.909], [2.16, 9.079, 7.622], [0.265, 2.458, 6.661], [9.608, 6.411, 8.444], [4.755, 3.789, 8.213], [7.109, 4.071, 9.671], [0.602, 4.121, 10.582], [6.018, 8.554, 11.11], [3.973, 8.956, 5.814], [8.879, 4.98, 12.177], [6.451, 1.424, 6.733], [1.937, 8.55, 15.797], [2.677, 2.521, 11.106], [10.213, 9.863, 7.292], [10.086, 5.276, 11.106], [0.177, 1.548, 10.824], [1.187, 9.284, 5.214], [5.213, 5.727, 9.715], [6.76, 1.849, 15.124], [9.506, 5.06, 7.546], [9.252, 5.972, 9.903], [2.188, 5.495, 14.64], [5.422, 9.258, 8.132], [1.712, 4.614, 7.271], [3.032, 2.526, 6.539], [6.487, 8.022, 6.083], [5.645, 2.652, 6.021], [3.939, 6.812, 9.591], [9.346, 2.083, 5.995], [3.34, 6.514, 8.112], [2.411, 8.58, 6.086], [6.914, 4.845, 7.28], [4.047, 0.873, 12.681], [8.411, 7.38, 7.818], [4.356, 0.681, 10.119], [7.01, 7.351, 11.465], [1.252, 2.572, 10.304], [0.404, 7.352, 8.215], [8.251, 6.157, 5.496], [1.647, 2.975, 7.294], [6.047, 0.08, 5.93], [4.11, 1.808, 11.32], [5.942, 1.275, 8.266], [6.503, 4.965, 14.902], [10.173, 9.781, 5.671], [5.526, 0.028, 9.204], [8.738, 3.546, 5.512], [5.262, 2.912, 11.537], [0.667, 8.96, 8.236], [8.384, 1.944, 15.324], [4.706, 8.085, 10.27], [2.577, 6.848, 10.45], [0.828, 6.431, 14.462], [2.07, 4.594, 22.139], [9.067, 4.588, 22.145], [0.318, 0.453, 21.848], [0.323, 7.178, 23.241], [7.581, 8.48, 19.442], [9.814, 8.131, 15.718], [7.321, 5.703, 21.86], [3.842, 8.67, 19.424], [7.321, 0.454, 21.854], [5.572, 6.034, 23.672], [0.302, 3.174, 21.656], [3.819, 1.925, 23.24], [8.966, 4.268, 20.005], [2.068, 0.785, 23.658], [9.461, 8.698, 13.036], [5.567, 3.222, 23.625], [8.574, 2.055, 18.234], [2.078, 8.478, 23.604], [3.837, 8.427, 21.652], [0.314, 1.926, 23.24], [2.066, 4.451, 20.048], [3.828, 7.18, 23.24], [9.066, 9.902, 20.011], [9.074, 8.475, 23.618], [0.663, 10.471, 14.587], [2.074, 6.038, 23.664], [2.062, 3.224, 23.606], [5.573, 9.84, 22.136], [0.256, 8.804, 19.469], [9.07, 0.78, 23.665], [3.823, 0.454, 21.846], [5.578, 8.476, 23.615], [3.758, 3.434, 19.578], [2.106, 3.355, 16.61], [5.573, 4.589, 22.148], [0.538, 3.995, 17.753], [8.138, 7.382, 16.482], [9.629, 6.024, 17.241], [0.686, 8.556, 13.949], [5.565, 0.779, 23.663], [6.906, 7.008, 18.185], [3.712, 9.853, 17.799], [7.317, 1.926, 23.247], [2.062, 9.582, 20.062], [9.069, 9.839, 22.138], [1.257, 7.281, 18.594], [9.076, 6.032, 23.669], [3.827, 3.175, 21.659], [5.574, 4.554, 19.912], [3.825, 5.702, 21.855], [1.788, 10.57, 16.223], [3.968, 4.062, 17.651], [7.124, 4.251, 17.763], [5.495, 2.041, 19.204], [9.061, 3.223, 23.623], [7.315, 3.173, 21.662], [2.071, 9.844, 22.132], [2.849, 1.942, 18.688], [0.32, 5.7, 21.854], [5.437, 5.565, 17.981], [6.161, 1.232, 16.481], [4.529, 1.125, 17.63], [4.191, 6.912, 18.736], [4.402, 9.622, 14.748], [0.62, 1.762, 16.593], [0.874, 7.047, 16.604], [5.664, 9.358, 19.91], [0.317, 8.425, 21.655], [7.326, 7.18, 23.247], [7.278, 3.147, 19.402], [7.327, 8.424, 21.657], [8.29, 6.954, 13.116], [8.057, 5.28, 15.311], [0.41, 9.965, 17.766], [0.364, 6.658, 11.601], [4.97, 7.552, 14.38], [6.388, 0.829, 13.891], [3.22, 1.595, 16.152], [6.256, 5.66, 13.459], [9.297, 0.766, 12.542], [7.121, 7.806, 14.841], [0.102, 5.492, 19.301], [5.536, 5.806, 15.936], [9.043, 3.867, 16.743], [9.283, 7.354, 19.634], [8.049, 9.198, 17.565], [6.428, 4.624, 11.499], [2.292, 5.621, 16.322], [0.412, 1.88, 19.47], [9.11, 0.473, 16.87]]}, "run_times": ["melt and quench of 2 cells with the learned potential PET-MAD, 64 runs (163 atoms): 1,997 to 6,034 s each on 4 vCPUs (AMD EPYC, Intel Xeon).", "r²SCAN relaxation, 128 runs (163 atoms): 150 to 2,032 s each on 16 vCPUs (AMD EPYC, Intel Xeon).", "HSE06 single point, 4 runs (163 atoms): 460 to 1,134 s each on 16 vCPUs (AMD EPYC, Intel Xeon)."]}